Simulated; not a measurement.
{"formula": "Ag2PdCl4", "space_group": "Cmce", "property": "quasiparticle band gap", "method": {"name": "G₀W₀ from r²SCAN with the DFT code's correction for the incomplete basis, without phonons or spin–orbit coupling, but for the values that name the coupling", "program": "The DFT code, with the basis correction from", "known_error": "In our tests on 13 compounds of Ru, Pd, Os, Ir or Pt, G₀W₀ from r²SCAN with the basis correction and the self-energy's diagonal alone missed 8 measured band gaps by 0.1 eV on average (by 13% in the median) and by 0.3 at worst, and was too wide in 5 and too narrow in 3. It lay from 0.12 eV below to 0.54 eV above the 5 measured optical gaps, which excitons can lower, and differed from them by 10% in the median. Spin–orbit coupling was included in those tests. No compound in those tests contains Cl, or has a measured gap over 2 eV, so the error may be larger here."}, "notes": ["For the gap with spin–orbit coupling, each band edge is moved as the coupling moves it in r²SCAN.", "Excitons absorb light below this gap: in our calculations on halides by 0.1 eV in a network with a narrow gap, as in PbI₂, and by 0.5 to 2.3 eV where the gap is wide or the complexes are separate, as in NaCl, LiF and Cs₂TiBr₆.", "Coordinates of k are in the reciprocal axes of the conventional cell."], "structure": {"cell": {"a": 10.109, "b": 8.076, "c": 8.1}, "sites": [["Ag", "8e", 0.25, 0.2247, 0.25], ["Pd", "4a", 0, 0, 0], ["Cl", "8d", 0.2295, 0, 0], ["Cl", "8f", 0, 0.1957, 0.7907]], "relaxed_in": "r²SCAN", "starting_structure": "a measured one from the Crystallography Open Database"}, "values": {"band_gap_eV": 2.81, "gap_type": "indirect", "valence_top_at": "Γ", "conduction_bottom_at": "near k = (0, 0.6, 0.04)", "least_direct_gap_eV": 2.92, "least_direct_gap_at": "zone-boundary point k = (1, 0, 0)", "numerical_error_eV": 0.25, "quasiparticle_weight_at_valence_top": 0.75, "quasiparticle_weight_at_conduction_bottom": 0.72, "gap_between_the_same_states_in_r²SCAN_eV": 1.14, "gap_between_the_same_states_with_bare_exchange_eV": 9.9, "band_gap_with_spin_orbit_eV": 2.8, "least_direct_gap_with_spin_orbit_eV": 2.91}, "ground_state": {"method": "r²SCAN", "program": "dft", "energy_above_hull_meV_per_atom": 2, "band_gap_eV": 1.14, "magnetic_order": "none"}, "notes_on_the_results": {"notes": ["On 45 k-points, with the screening and the empty bands cut off at 100 eV, G₀W₀'s gap is an unconverged 2.65 eV between the final edge states. Extrapolating the mesh, from 16 and 45 points, changes that by −0.01 eV. The DFT code's own correction for the incomplete basis, taken from two further runs on that finer mesh, one without it and one with it and with the program's own choice of bands and screening cutoff, changes it by +0.17 eV. An edge lies between the mesh's points, where the correction is interpolated. The numerical error is about ±0.25 eV, mostly from the basis. The basis's share of that error isn't measured for this crystal, but is taken as 40% of the correction, and at least 0.25 eV.", "G₀W₀ more than doubles r²SCAN's gap, so it depends more than usual on that start. In our tests on 14 such crystals (with an extrapolated basis), a start from HSE06 gave 0.1 to 1.3 eV more, with a median of 0.45.", "The compact d levels of Ag and Pd converge very slowly with the basis in GW, so where they form a band edge, the gap rests on the DFT code's correction for that basis, and may be off by a few tenths of an eV. Its accuracy isn't established for Pd, where the error may be larger.", "Spin–orbit coupling changes r²SCAN's gap by under 0.02 eV.", "As is usual, this G₀W₀ takes only the self-energy's diagonal, and linearises the quasiparticle equation. The weights Z are from the runs without the basis correction.", "The DFT code gives the quasiparticle levels and their correction for the basis, and our own scripts extrapolate them in k-points and interpolate them onto a denser mesh of k-points."]}, "run_times": {"this_property": ["G₀W₀@r²SCAN quasiparticle energies with their ground state (14 atoms, 16 k-points, 835 bands, 100 eV screening cutoff): 16 s on 16 vCPUs (AMD EPYC).", "G₀W₀@r²SCAN quasiparticle energies with their ground state (14 atoms, 45 k-points, 835 bands, 100 eV screening cutoff): 31 s on 60 vCPUs (Intel Xeon).", "r²SCAN single point with band energies, 2 runs (14 atoms, 32 k-points): 9 s (bands at 2 k-points) and 19 s (bands at 12 k-points) on 4 vCPUs (Intel Xeon).", "G₀W₀@r²SCAN quasiparticle energies without the basis correction, with their ground state (14 atoms, 45 k-points, 835 bands, 100 eV screening cutoff): 4.7 min on 4 vCPUs (Intel Xeon).", "G₀W₀@r²SCAN quasiparticle energies with the basis correction, with their ground state (14 atoms, 45 k-points, 504 bands, 100 eV screening cutoff): 5.1 min on 4 vCPUs (Intel Xeon).", "r²SCAN+SOC single point with band energies (14 atoms, 32 k-points, with a search for the band edges over many further k-points): 15 s on 16 vCPUs (AMD EPYC).", "Together these used 80 vCPU-minutes."]}}